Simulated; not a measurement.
{"formula": "LiAlGe", "space_group": "F-43m", "property": "point defect", "of": {"defect": "Ge vacancy"}, "method": {"name": "r²SCAN supercell at one k-point, searched from several starting structures in PBEsol, corrected for its size, and set against HSE06's band edges", "program": "VASP 6.6.1, with our DFT code for the band edges and the permittivity, and pydefect 0.10.1 for the correction", "known_error": "Seven anion vacancies' levels were 0.6 eV from measured ones on average; formation energies were 0.5 eV off for Schottky and Frenkel pairs, nearly all in halides, and a like calculation of neutral oxygen vacancies was 0.8 eV off."}, "notes": ["Each charge's spin was chosen at a k-point that splits degenerate levels, and in PBEsol unless another came close there, so a higher one may be the true one."], "caution": "Some of these results are doubtful; see the notes after them.", "structure": {"cell": {"a": 5.968}, "sites": [["Li", "4a", 0, 0, 0], ["Al", "4b", 0.5, 0.5, 0.5], ["Ge", "4c", 0.25, 0.25, 0.25]], "relaxed_in": "r²SCAN", "starting_structure": "a measured one from the Crystallography Open Database"}, "values": {"host_band_gap_eV": 0.42, "stable_charges": [1, 0], "further_charges_may_be_stable": true, "transition_levels": [{"charges": "+1/0", "above_valence_band_eV": 0.21, "below_conduction_band_eV": 0.2}], "formation_energy_with_fermi_level_at_valence_band_top_eV": {"+2": 2.61, "+1": 2.46, "0": 2.67}, "formation_energy_with_fermi_level_in_mid_gap_eV": 2.67, "growth_for_these_energies": {"favours_the_defect": "most", "chemical_potentials_from_elements_at_0_K_eV": {"Ge": -0.69}, "in_equilibrium_with": ["solid LiAl from the Materials Project"]}, "opposite_growth": {"chemical_potentials_from_elements_at_0_K_eV": {"Ge": 0.0}, "in_equilibrium_with": ["elemental Ge"], "adds_to_formation_energy_eV": 0.69}, "unpaired_electrons": {"+1": 1, "0": null}, "capture_of_a_carrier": {"charge_before": 0, "captures": "hole", "zero_phonon_line_eV": 0.22, "relaxation_energy_eV": 0.12, "mean_phonon_energy_meV": 35, "huang_rhys_factor": 3.4, "classical_barrier_to_nonradiative_capture_eV": 0.02, "emission_peak_if_radiative_eV": null, "emission_width_at_300_K_eV": null}}, "ground_state": {"method": "r²SCAN", "program": "our DFT code", "energy_above_hull_meV_per_atom": 0, "magnetic_order": "none"}, "notes_on_the_results": {"notes": ["Charges from +4 to 0 were calculated, in a supercell of 48 atoms whose images lie 10.3 Å apart. There, at one mean-value k-point, away from Γ, VASP relaxed 13 defect structures with PBEsol, and then, with r²SCAN, the best at each charge that the defect held. A relaxation stops, often at its first step in the second functional, once it is predicted to gain under 4 meV more in the first or 8 meV in the second, and that gain is counted. One that runs out of steps may have up to 50 meV left. The size correction (after Kumagai and Oba) uses a static permittivity of 16.9.", "Aligned by the mean electrostatic potential, HSE06's valence-band top lies 0.14 eV below r²SCAN's, and its conduction-band bottom level with r²SCAN's, whose gap is 0.28 eV with the supercell's settings. Unless it is said below, a deep level stays put while those edges move, so its depth changes by that edge's shift.", "At a charge of +1, with one unpaired electron and 31% of the atoms' spin on two Al, its 4 nearest Li (at first 2.58 Å away) move about 0.35 Å inwards, and its 4 nearest Al (at first 2.58 Å away) move about 0.2 Å outwards. At a charge of 0, its 4 nearest Li (at first 2.58 Å away) move about 0.35 Å inwards, and its 4 nearest Al (at first 2.58 Å away) move about 0.1 Å outwards.", "At a charge of 0 the defect can capture a hole from the valence-band top, which frees 0.22 eV. The atoms then move, by 1.2 amu^½ Å in mass-weighted distance, and give 0.12 eV to phonons, so the emission peaks at 0.10 eV. By the forces that set off that motion, the phonons' mean energy is 35 meV, and so the Huang–Rhys factor is 3.4. That makes the band 0.15 eV wide at half its height in the cold, and 0.20 eV at 300 K. The two states' parabolas cross 0.02 eV up, which is the classical barrier to capture without light. Any error in HSE06's gap passes into these energies. Stiff modes rule the phonons' mean energy, so the Huang–Rhys factor is a lower bound. By these energies so much of what the capture frees goes to phonons that it would hardly give light, so its peak and width are only for information. In our tests in GaN, this method's emission peaks were 0.15 to 0.9 eV too low.", "The spin isn't settled, since with two unpaired electrons the charge of 0 lies only about 0.07 eV higher than with none. No run was made at a negative charge, since the search stops where PBEsol shows no level of the defect's own for more electrons, so such a state isn't ruled out.", "The remaining notes are on the crystal's structure and ground state.", "Learned potentials relaxed some other structures of this formula and put them higher, and DFT didn't calculate them, so one may still be lower.", "In r²SCAN, a gap as narrow as this crystal's is often half the real one, or less."]}, "run_times": {"this_property": ["Our DFT code, r²SCAN single point (3 atoms, 6×6×6 k-mesh): 4 s on 4 vCPUs (AMD EPYC).", "Our DFT code, HSE06 single point with band energies (3 atoms, 7×7×7 k-mesh, bands at 2 k-points): 19 s on 16 vCPUs (AMD EPYC).", "Our DFT code, r²SCAN single point with band energies (3 atoms, 7×7×7 k-mesh, bands at 4 k-points): 5 s on 4 vCPUs (AMD EPYC).", "Our DFT code, r²SCAN DFPT Γ-point phonons, permittivity and Born charges with their ground state (3 atoms, 7×7×7 k-mesh, 10×10×10 k-mesh for the density and further k-points of its own for the field's response): 20 s on 4 vCPUs (AMD EPYC).", "pydefect, finite-size charge corrections, 13 runs: 2 s each on 4 vCPUs (AMD EPYC), summing to 26 s.", "Its runs, timed or not, include those on the perfect crystal, and any on an element, but not those behind its hull of competing phases."]}}